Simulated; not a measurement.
{"formula": "SnGe3Te4", "space_group": "R3m", "property": "a calculation that gave no result", "of": {"calculation": "harmonic phonons", "settings": {"functional": "r2SCAN", "listed": true}}, "method": {"name": "harmonic phonons, for the crystal as relaxed in r²SCAN+rVV10", "program": "dft"}, "notes": ["The remaining notes are on the crystal's structure and ground state.", "The ground state's two gaps alone don't show whether spin–orbit coupling has inverted the bands."], "caution": "Some of these results are doubtful; see the notes after them.", "structure": {"cell": {"a": 8.494, "c": 11.069}, "sites": [["Sn", "3a", 0, 0, 0], ["Ge", "9b", 0.1666, 0.8334, 0.315], ["Te", "3a", 0, 0, 0.5189], ["Te", "9b", 0.1694, 0.8306, 0.8517]], "relaxed_in": "r²SCAN+rVV10", "starting_structure": "an ordered model of a disordered alloy, made by putting other elements into a structure from the Materials Project or the Crystallography Open Database and relaxing it with the learned potential PET-OMat"}, "ground_state": {"method": "r²SCAN+rVV10", "program": "dft", "energy_above_hull_meV_per_atom": 38, "magnetic_order": "none"}, "notes_on_the_results": {"notes": ["The spectrum isn't settled, since in the runs for the forces the crystal didn't keep the energy or the gap with which it relaxed.", "The remaining notes are on the crystal's structure and ground state.", "In r²SCAN+rVV10, a gap as narrow as this crystal's is often half the real one, or less."]}, "run_times": {"this_calculation": ["r²SCAN+rVV10 single point (8 atoms, 256 k-points): 22 s on 4 vCPUs (AMD EPYC)."]}}